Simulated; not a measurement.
{"series": "A surface atom desorbs with its end groups (the surface: bare GaN(10-10); the earlier steps: 1 × HX on one Ga; what leaves with it: X; the atom: Ga)", "what_changes": "the halogen X", "about": "These values are gathered from the members' own records, and the series may have further members that aren't given here. A pair of members is compared in the methods that have both. The methods disagree on it if two put it in opposite orders, each by more than any stated margin, and it's otherwise too close to tell if one is within that margin. Signs are counted likewise. A percentage is null where the mean size is within the margin. Agreement between methods doesn't show that they're right.", "quantities": [{"quantity": "the largest rise on the whole way from the reactants to the products, any desorption included, in eV", "methods_and_checks": ["Plane-wave PAW DFT on slabs in VASP 6.6.1, with no zero-point terms. A learned potential proposed the structures, r²SCAN+rVV10 converged them, and any other method is a single point on those. This sort of step hasn't been checked against measurements. Where 17 saddles from the same search were set against experiments, mostly for small molecules on silicon and metals, r²SCAN+rVV10's energy from the gas was off by 0.38 eV on average (70% of their mean size), and too low in 16. These checks, and any counts of repeated searches, are from calculations in our DFT code, another code. The quickest 26 of 28 steps that were searched afresh in both codes had the same sort of outcome, though in one a search found only a part of the path. Their r²SCAN+rVV10 barriers and other energies differed by a mean 0.018 eV (under 2%), and by at most 0.05 eV but for two reaction energies (0.13 and 0.28 eV), whose searches probably found different products. The other 2 weren't compared. RPBE has no dispersion term, so can put a state that dispersion binds, as it does a large adsorbed molecule, far too high. The methods' agreement is therefore also counted without it."], "members": [{"member": "F", "note": "Its own record lists a doubt.", "r²SCAN+rVV10": 6.49, "HSE06-D3(BJ)": 7.0, "rev-vdW-DF2": 5.76, "RPBE": 4.87}, {"member": "Cl", "note": "Its own record lists a doubt.", "r²SCAN+rVV10": 6.64, "HSE06-D3(BJ)": 7.21, "rev-vdW-DF2": 5.93, "RPBE": 4.91}, {"member": "Br", "note": "Its own record lists a doubt.", "r²SCAN+rVV10": 6.65, "HSE06-D3(BJ)": 7.25, "rev-vdW-DF2": 5.95, "RPBE": 4.88}], "agreement": {"margin": 0.03, "all methods but RPBE": {"on_each_member's_sign": {"agree": 3, "disagree": 0}, "on_each_pair's_order": {"agree": 2, "disagree": 0, "too_close_to_tell": 1}}, "all methods": {"on_each_member's_sign": {"agree": 3, "disagree": 0}, "on_each_pair's_order": {"agree": 1, "disagree": 0, "too_close_to_tell": 2}}, "HSE06-D3(BJ) against r²SCAN+rVV10": {"on_each_member's_sign": {"agree": 3, "disagree": 0}, "on_each_pair's_order": {"agree": 2, "disagree": 0, "too_close_to_tell": 1}, "mean_difference": 0.56, "mean_absolute_difference_as_percent_of_the_mean_size": 8.5, "mean_absolute_difference_in_changes_between_members_as_percent_of_their_mean_size": 56.2}, "rev-vdW-DF2 against r²SCAN+rVV10": {"on_each_member's_sign": {"agree": 3, "disagree": 0}, "on_each_pair's_order": {"agree": 2, "disagree": 0, "too_close_to_tell": 1}, "mean_difference": -0.713, "mean_absolute_difference_as_percent_of_the_mean_size": 10.8, "mean_absolute_difference_in_changes_between_members_as_percent_of_their_mean_size": 18.8}, "RPBE against r²SCAN+rVV10": {"on_each_member's_sign": {"agree": 3, "disagree": 0}, "on_each_pair's_order": {"agree": 1, "disagree": 0, "too_close_to_tell": 2}, "mean_difference": -1.71, "mean_absolute_difference_as_percent_of_the_mean_size": 25.9, "mean_absolute_difference_in_changes_between_members_as_percent_of_their_mean_size": 93.8}}}, {"quantity": "the reaction energy, in eV", "methods_and_checks": ["Plane-wave PAW DFT on slabs in VASP 6.6.1, with no zero-point terms. A learned potential proposed the structures, r²SCAN+rVV10 converged them, and any other method is a single point on those. This sort of step hasn't been checked against measurements. Where 17 saddles from the same search were set against experiments, mostly for small molecules on silicon and metals, r²SCAN+rVV10's energy from the gas was off by 0.38 eV on average (70% of their mean size), and too low in 16. These checks, and any counts of repeated searches, are from calculations in our DFT code, another code. The quickest 26 of 28 steps that were searched afresh in both codes had the same sort of outcome, though in one a search found only a part of the path. Their r²SCAN+rVV10 barriers and other energies differed by a mean 0.018 eV (under 2%), and by at most 0.05 eV but for two reaction energies (0.13 and 0.28 eV), whose searches probably found different products. The other 2 weren't compared. RPBE has no dispersion term, so can put a state that dispersion binds, as it does a large adsorbed molecule, far too high. The methods' agreement is therefore also counted without it."], "members": [{"member": "F", "note": "Its own record lists a doubt.", "r²SCAN+rVV10": 6.49, "HSE06-D3(BJ)": 7.0, "rev-vdW-DF2": 5.76, "RPBE": 4.87}, {"member": "Cl", "note": "Its own record lists a doubt.", "r²SCAN+rVV10": 6.64, "HSE06-D3(BJ)": 7.21, "rev-vdW-DF2": 5.93, "RPBE": 4.91}, {"member": "Br", "note": "Its own record lists a doubt.", "r²SCAN+rVV10": 6.65, "HSE06-D3(BJ)": 7.25, "rev-vdW-DF2": 5.95, "RPBE": 4.88}], "agreement": {"margin": 0.03, "all methods but RPBE": {"on_each_member's_sign": {"agree": 3, "disagree": 0}, "on_each_pair's_order": {"agree": 2, "disagree": 0, "too_close_to_tell": 1}}, "all methods": {"on_each_member's_sign": {"agree": 3, "disagree": 0}, "on_each_pair's_order": {"agree": 1, "disagree": 0, "too_close_to_tell": 2}}, "HSE06-D3(BJ) against r²SCAN+rVV10": {"on_each_member's_sign": {"agree": 3, "disagree": 0}, "on_each_pair's_order": {"agree": 2, "disagree": 0, "too_close_to_tell": 1}, "mean_difference": 0.56, "mean_absolute_difference_as_percent_of_the_mean_size": 8.5, "mean_absolute_difference_in_changes_between_members_as_percent_of_their_mean_size": 56.2}, "rev-vdW-DF2 against r²SCAN+rVV10": {"on_each_member's_sign": {"agree": 3, "disagree": 0}, "on_each_pair's_order": {"agree": 2, "disagree": 0, "too_close_to_tell": 1}, "mean_difference": -0.713, "mean_absolute_difference_as_percent_of_the_mean_size": 10.8, "mean_absolute_difference_in_changes_between_members_as_percent_of_their_mean_size": 18.8}, "RPBE against r²SCAN+rVV10": {"on_each_member's_sign": {"agree": 3, "disagree": 0}, "on_each_pair's_order": {"agree": 1, "disagree": 0, "too_close_to_tell": 2}, "mean_difference": -1.71, "mean_absolute_difference_as_percent_of_the_mean_size": 25.9, "mean_absolute_difference_in_changes_between_members_as_percent_of_their_mean_size": 93.8}}}]}